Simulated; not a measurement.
{"formula": "Rb6AuBr5", "space_group": "C2/m", "property": "Bader charges", "method": {"name": "r²SCAN+rVV10, with Bader's analysis of the density", "program": "our DFT code", "known_error": "In our tests on over 100 crystals, our DFT code's and VASP's mean charges of an element differed by 0.01 e in the median, and by about 0.3 e at most, in perchlorates, where our DFT code's match a calculation with all the electrons."}, "notes": ["A Bader charge is not an oxidation state: in a salt it's usually smaller, and in an alloy it also counts how the atoms share the space.", "Our own script averages the atoms' charges, and gives any maximum of the density on a bond between two like atoms of a non-metal or metalloid to those atoms.", "The values leave out spin–orbit coupling.", "The remaining notes are on the crystal's structure and ground state.", "In our tests on compounds of Rh, Ir, Pd, Pt or Au with oxygen or a halogen, the gap in r²SCAN+rVV10 was typically 30 to 50% narrower than HSE06's, which may itself be too wide.", "With spin–orbit coupling a gap in r²SCAN+rVV10 is usually too narrow, so it needn't be nearer the real one than the gap without."], "values": {"mean_charges_e": {"Rb": 0.83, "Au": -0.79, "Br": -0.84}, "mean_basin_volumes_Å3": {"Rb": 29.6, "Au": 52.7, "Br": 48.9}}, "structure": {"cell": {"a": 8.389, "b": 14.529, "c": 8.388, "beta": 109.47}, "sites": [["Rb", "4i", 0.2512, 0, 0.7492], ["Rb", "8j", 0.249, 0.3326, 0.7493], ["Au", "2a", 0, 0, 0], ["Br", "2d", 0, 0.5, 0.5], ["Br", "4g", 0, 0.3333, 0], ["Br", "4h", 0, 0.1662, 0.5]], "relaxed_in": "r²SCAN+rVV10", "starting_structure": "a calculated one from the Alexandria database"}, "ground_state": {"method": "r²SCAN+rVV10", "program": "our DFT code", "energy_above_hull_meV_per_atom": 23, "magnetic_order": "none"}, "run_times": {"this_property": ["Our DFT code, r²SCAN+rVV10 single point with Bader charges (12 atoms, 100 k-points): 19 s on 16 vCPUs (Intel Xeon)."]}}